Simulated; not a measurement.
{"formula": "CaPd", "space_group": "Pm-3m", "property": "surface energy and work function", "of": {"face": "(1 0 0)", "termination": "half a plane of Pd, with Ca at 1.75 Å beneath it as cut"}, "method": {"name": "r²SCAN on a slab", "program": "dft", "known_error": "In our r²SCAN tests, work functions were 0.2 eV too low on average and up to 0.7 (37 faces of 16 crystals), and five elements' mean surface energies within 21% of measurement; compounds' are untested."}, "notes": ["The surface stress is rough: in our test on one face of a metal, it went from 0.8 to 1.9 N/m with the mesh and the thickness.", "The cut leaves half of one plane on each side, and a face that ends in a whole plane can have very different values.", "The cut breaks 32.6 Ca–Pd (3.03 Å), 24.4 Pd–Pd (3.50 Å) and 8.1 Ca–Ca (3.50 Å) bonds per nm², for the two new faces together.", "The slab is bare and stoichiometric. A learned potential (PET-OMat) chose its cut and starting positions, from which r²SCAN relaxed it. A reconstruction may have been missed, and no other thickness was tried.", "The remaining notes are on the crystal's structure and ground state.", "A real form can lie above another if it is made at high pressure or temperature. DFT can also misrank two forms, as r²SCAN puts rutile above anatase, and hcp Co above bcc."], "structure": {"cell": {"a": 3.504}, "sites": [["Ca", "1a", 0, 0, 0], ["Pd", "1b", 0.5, 0.5, 0.5]], "relaxed_in": "r²SCAN", "starting_structure": "a calculated one from the Materials Project", "slab": {"atoms": 16, "thickness_A": 14.0, "surface_cell": {"a": 4.96, "b": 4.96, "gamma": 90.0}}}, "values": {"surface_energy_J_per_m2": 1.16, "work_function_eV": 4.01, "tensile_surface_stress_averaged_over_directions_N_per_m": -1.0, "outer_atoms_move_out_from_slab_middle_A": {"Pd": -0.43}}, "ground_state": {"method": "r²SCAN", "program": "dft", "energy_above_hull_meV_per_atom": 11, "magnetic_order": "none"}, "notes_on_the_results": {"notes": ["Another cut of this face gives 1.33 J/m², as the mean of its two sides.", "Another cut of this face gives 1.23 J/m².", "The remaining notes are on the crystal's structure and ground state.", "The crystal lies 11 meV per atom above another structure of this formula, one built by analogy with a form of EuPd, in space group Cmcm."]}, "run_times": {"this_property": ["The learned potential PET-OMat, first guess at the structure, which DFT may not use (2 atoms): 9 s on 4 vCPUs (Intel Xeon).", "The learned potential PET-OMat, screening and relaxations of candidate slabs, 3 runs (at most 112 atoms): from 17 s (1 face) to 43 s (7 faces) on 16 vCPUs (Intel Xeon), summing to 83 s.", "r²SCAN relaxation in a fixed cell (12 atoms, 88 k-points, cell with vacuum, 4 steps): 29 s on 4 vCPUs (Intel Xeon 6975P-C).", "r²SCAN relaxation in a fixed cell (32 atoms, 40 k-points, cell with vacuum, 4 steps): 45 s on 16 vCPUs (AMD EPYC).", "r²SCAN single point, 4 runs: from 13 s (2 atoms, 4,752 k-points) to 2.3 min (32 atoms, 77 k-points, cell with vacuum) on 4 vCPUs, summing to 3.6 min.", "r²SCAN relaxation in a fixed cell (8 atoms, 121 k-points, cell with vacuum, 4 steps): 23 s on 4 vCPUs (AMD EPYC).", "r²SCAN relaxation in a fixed cell, 4 runs (cell with vacuum): from 10 s (16 atoms, 64 k-points, 4 steps) to 50 s (32 atoms, 40 k-points, 4 steps) on 16 vCPUs (AMD EPYC), summing to 98 s.", "r²SCAN single point, 6 runs: from 10 s (2 atoms, 3,993 k-points) to 33 s (8 atoms, 256 k-points, cell with vacuum) on 4 vCPUs (AMD EPYC), summing to 2.1 min.", "r²SCAN single point, 3 runs (cell with vacuum): from 14 s (16 atoms, 121 k-points) to 48 s (32 atoms, 77 k-points) on 16 vCPUs (AMD EPYC), summing to 85 s.", "Together these used 1.8 vCPU-hours.", "These runs were for 7 cuts of its faces together."]}}